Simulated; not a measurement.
{"formula": "BiSbTe3", "space_group": "P2/m", "property": "a dopant's or impurity's charge states, levels and formation energy", "of": {"defect": "Ca on Bi's site"}, "series": ["Guests on Bi's site in BiSbTe3 (P2/m)", "Ca on Bi's site in different crystals"], "results": {"r²SCAN+rVV10": {"method": {"name": "r²SCAN+rVV10 supercell at one k-point, searched from several starting structures in PBEsol, corrected for its size, and set against HSE06's band edges, with the energies of the states that are stable or nearly so from a larger supercell of 100 atoms at four k-points", "program": "VASP 6.6.1 for the supercells and the alignment of the band edges, and our DFT code for the host's permittivities, gap in HSE06 and competing phases, with our own scripts for the search, the relaxations and the size correction", "known_error": "As it's run here, 23 levels of single acceptors were 0.20 eV from measured ones on average, or 48% of their mean depth, and mostly too deep. It gave no value for 1 more, which may be the harder ones. For impurities of all sorts it missed our pass mark in Ge, since it lacked over a fifth of the levels and it often mistook the change from one guest to another: 29 levels were 24% of the gap off on average, and mostly too high. The tests of the method as it's run here weren't blind: the calculation, and our rules for which values count, were refined after results on those cases had been seen, though nothing was fitted to them. With earlier builds and no larger supercell, a blind test missed our pass mark on 15 acceptors, whose depths were 0.20 eV from measured ones on average (75% of the mean depth), and mostly too large. Formation energies were checked only for 8 interstitial 3d metals in Si, and were 0.43 eV (16%) from measured ones on average, and mostly too low.", "formation_energies": "They are VASP's, all lowered by 0.01 eV, which is our DFT code's difference from it on single points at a charge of −1, each with its own elements. That is because VASP's PAW files here are lighter."}, "values": {"host_band_gap_in_HSE06_eV": 0.6, "stable_charges": [0, -1], "transition_levels": [{"charges": "0/-1", "rests_on": "a hydrogen-like model with r²SCAN's band mass", "above_valence_band_eV": 0.0, "below_conduction_band_eV": 0.6, "kind": "shallow acceptor"}], "formation_energy_with_fermi_level_at_valence_band_top_eV": {"0": 0.5, "-1": 0.5}, "formation_energy_with_fermi_level_in_mid_gap_eV": 0.2, "growth_for_these_energies": {"favours_the_defect": "most", "chemical_potentials_from_elements_at_0_K_eV": {"Ca": -3.83, "Bi": -0.67}, "in_equilibrium_with": ["elemental Te", "solid Bi₂Te₃ from the Materials Project", "solid CaTe from the Materials Project"]}}, "bader_charges": {"method": "Bader's partition of r²SCAN+rVV10's density in our DFT code, on VASP's structures and spins, in units of e. They are usually much smaller than formal charges.", "by_the_cell's_charge": {"−1": {"guest": 1.43, "atom_that_it_replaces": 0.77, "nearest_neighbours": [{"element": "Te", "count": 6, "mean_charge": -0.66, "in_the_perfect_crystal": -0.5}]}}}, "second_code": {"method": "Our DFT code repeated the stable states in r²SCAN+rVV10 as single points on VASP's structures and spins, with its own PAW files and its own energies of the elements. It then searched each for a lower electronic state, with the spin free and the atoms held. The structures, the band edges, any change in a larger supercell and any hydrogen-like estimate are taken from the first calculation, so those aren't checked.", "formation_energy_from_the_elements_in_mid_gap": {"VASP_eV": -2.94, "dft_eV": -2.96, "difference_as_percent": -0.5}, "search_by_charge": {"−1": "It found no state more than 0.05 eV lower."}}}, "HSE06": {"method": {"name": "HSE06 supercell at one k-point, with the atoms relaxed from where r²SCAN+rVV10 left them after a search in PBEsol, and corrected for its size, with r²SCAN+rVV10's changes of energy in a larger supercell of 100 atoms at four k-points", "program": "Our DFT code, after the semilocal runs in VASP 6.6.1, with our own scripts for the search, the relaxations and the size correction", "known_error": "As it's run here, 22 levels of single acceptors were 0.12 eV from measured ones on average, or 29% of their mean depth. It gave no value for 2 more, which may be the harder ones. For impurities of all sorts it missed our pass mark in Ge, since it lacked over a fifth of the levels and it often mistook the change from one guest to another: 30 levels were 24% of the gap off on average, and mostly too high. The tests of the method as it's run here weren't blind: the calculation, and our rules for which values count, were refined after results on those cases had been seen, though nothing was fitted to them."}, "values": {"host_band_gap_eV": 0.63, "stable_charges": [0, -1], "transition_levels": [{"charges": "0/-1", "rests_on": "a hydrogen-like model with r²SCAN's band mass", "above_valence_band_eV": 0.0, "below_conduction_band_eV": 0.63, "kind": "shallow acceptor"}]}}, "DD-RSH-CAM": {"method": {"name": "DD-RSH-CAM supercell at one k-point, with the atoms relaxed from where r²SCAN+rVV10 left them after a search in PBEsol, and corrected for its size, with r²SCAN+rVV10's changes of energy in a larger supercell of 100 atoms at four k-points", "program": "Our DFT code, after the semilocal runs in VASP 6.6.1, with our own scripts for the search, the relaxations and the size correction", "known_error": "As it's run here, 20 levels of single acceptors were 0.53 eV from measured ones on average, or 122% of their mean depth, and mostly too deep. We count that as a miss. It gave no value for 4 more, which may be the harder ones. For impurities of all sorts it missed our pass mark in Ge, since it lacked over a fifth of the levels and it often mistook the change from one guest to another: 30 levels were 23% of the gap off on average, and mostly too high. The tests of the method as it's run here weren't blind: the calculation, and our rules for which values count, were refined after results on those cases had been seen, though nothing was fitted to them."}, "values": {"host_band_gap_eV": 0.47, "stable_charges": [0, -1], "transition_levels": [{"charges": "0/-1", "rests_on": "a hydrogen-like model with r²SCAN's band mass", "above_valence_band_eV": 0.0, "below_conduction_band_eV": 0.47, "kind": "shallow acceptor"}]}}}, "agreement": "The functionals r²SCAN+rVV10, HSE06 and DD-RSH-CAM agree that this defect can turn negative (an acceptor level), and that it is stable at a charge of 0 and −1. A level counts here however deep it is, and needn't dope the crystal. The one level that can be compared is (0/−1): r²SCAN+rVV10, HSE06 and DD-RSH-CAM make it shallow by the same hydrogen-like model, and differ by under 1% of the gap. These results aren't independent: the hybrids start from r²SCAN+rVV10's structures and spins, or from each other's, and try no other charge, and r²SCAN+rVV10 takes HSE06's band edges.", "formation_energy_from_the_elements_in_mid_gap": {"about": "The guest comes from its element at 0 K, and any atom that it replaces returns to its own, so no compound limits their chemical potentials. The Fermi level is in the middle of HSE06's gap, and each method has its own lowest charge there. The elements have r²SCAN's structures and magnetic orders in each method, but for weak moments and moves worth under 0.05 eV, and any change that r²SCAN found in a larger supercell is added in each. Unless it's noted otherwise, the r²SCAN and rev-vdW-DF2 values are VASP's, shifted by our DFT code's difference from it on single points in r²SCAN. The HSE06 value comes from the same code and supercells as its levels, with no dispersion forces. The rev-vdW-DF2 value comes from single points in VASP on r²SCAN's structures and spins, at each charge within 0.5 eV of the lowest in r²SCAN. HSE06's and rev-vdW-DF2's formation energies haven't been checked against measurements.", "r²SCAN+rVV10": {"program": "VASP, shifted towards our DFT code", "charge": -1, "energy_eV": -2.96}, "HSE06": {"program": "our DFT code", "charge": -1, "energy_eV": -2.9, "by_charge_with_fermi_level_at_valence_band_top_eV": {"−1": -2.58}}, "rev-vdW-DF2": {"program": "VASP, shifted towards our DFT code", "charge": -1, "energy_eV": -2.6}, "agreement": {"on_the_sign": "they agree", "spread_eV": 0.36, "spread_as_percent_of_the_mean_size": 13}}, "explaining_quantities": {"about": "These are for the first supercell, and the charges that came out stable, except those whose energy is only an estimate. Each functional relaxes from the last one's structure, and stops once it's predicted to gain under 8 meV more (16 in r²SCAN, after its first step), so distances may be a few hundredths of an Å off its own minimum, or still the last one's. One k-point can split bonds that should be equal, by as much as 6% for a soft centre in a narrow gap, and so a splitting of that size doesn't show a real distortion. A guest's move off its site may be false too. Orbitals are Kohn–Sham ones at the supercell's one k-point, which misses the band edges, and count from that functional's own valence-band top with no correction for the cell's charge, so they aren't transition levels. The nearest atoms needn't all be bonded.", "host_band_edges_on_r²SCAN+rVV10's_structure_with_the_mean_potentials_aligned": {"r²SCAN+rVV10": {"valence_band_top_eV": 0.0, "conduction_band_bottom_eV": 0.44}, "HSE06": {"valence_band_top_eV": -0.16, "conduction_band_bottom_eV": 0.44}}, "host_static_permittivity_in_r²SCAN_principal_values": [27.1, 157.0, 159.9], "r²SCAN+rVV10": {"moments_and_shares": "within VASP's atomic spheres", "nearest_atoms_of_the_replaced_atom_Å": {"Te": [3.05, 3.06, 3.09, 3.22, 3.22, 3.24]}, "by_charge": {"-1": {"no_atom_moved_in_this_functional": true, "nearest_atoms_Å": {"Te": [3.12, 3.13, 3.14, 3.16, 3.17, 3.17]}, "guest_off_its_site_Å": 0.1, "largest_move_of_a_host_atom_Å": 0.07, "the_cell's_moment_μB": 0, "highest_filled_orbital": {"eV": -0.23, "percent_on_the_guest": 0}, "lowest_empty_orbital": {"eV": 0.7, "percent_on_the_guest": 0}}}}, "HSE06": {"moments_and_shares": "Hirshfeld's and Voronoi's, in our DFT code", "nearest_atoms_of_the_replaced_atom_Å": {"Te": [3.04, 3.06, 3.08, 3.21, 3.21, 3.23]}, "by_charge": {"-1": {"nearest_atoms_Å": {"Te": [3.14, 3.16, 3.16, 3.16, 3.17, 3.17]}, "guest_off_its_site_Å": 0.1, "largest_move_of_a_host_atom_Å": 0.08, "the_cell's_moment_μB": 0, "highest_filled_orbital": {"eV": -0.22, "percent_on_the_guest": 1}, "lowest_empty_orbital": {"eV": 0.97, "percent_on_the_guest": 0}}}}, "DD-RSH-CAM": {"moments_and_shares": "Hirshfeld's and Voronoi's, in our DFT code", "nearest_atoms_of_the_replaced_atom_Å": {"Te": [3.05, 3.06, 3.09, 3.22, 3.22, 3.24]}, "by_charge": {"-1": {"nearest_atoms_Å": {"Te": [3.13, 3.15, 3.15, 3.16, 3.17, 3.17]}, "guest_off_its_site_Å": 0.11, "largest_move_of_a_host_atom_Å": 0.07, "the_cell's_moment_μB": 0, "highest_filled_orbital": {"eV": -0.24, "percent_on_the_guest": 1}, "lowest_empty_orbital": {"eV": 0.79, "percent_on_the_guest": 0}}}}}, "structure": {"host": {"relaxed_in": "r²SCAN+rVV10", "relaxed_by": "our DFT code", "cell": {"a": 7.526, "b": 4.339, "c": 10.692, "beta": 103.61}, "sites": [["Bi", "2m", 0.3967, 0, 0.1951], ["Sb", "2n", 0.1013, 0.5, 0.8084], ["Te", "1a", 0, 0, 0], ["Te", "1e", 0.5, 0.5, 0], ["Te", "2m", 0.2064, 0, 0.646], ["Te", "2n", 0.2771, 0.5, 0.3604]], "starting_structure": "an ordered model of a disordered alloy, made by putting other elements into a structure from the Materials Project or the Crystallography Open Database and relaxing it with the learned potential PET-OMat"}, "defect_in_r²SCAN+rVV10": {"supercell_vectors_Å": [[-7.526, 8.678, 0.004], [5.016, 4.339, 10.388], [2.51, 8.678, -10.393]], "the_16_nearest_atoms_from_the_guest_by_charge_Å": {"-1": [["Te", -1.3, -2.2, 1.79], ["Te", -1.28, 2.17, 1.86], ["Te", 2.64, -0.01, 1.7], ["Te", 1.28, 2.15, -1.93], ["Te", 1.24, -2.18, -1.94], ["Te", -2.51, -0.04, -1.93], ["Sb", -3.68, 2.17, 0.12], ["Sb", -3.69, -2.19, 0.08], ["Bi", -0.02, 4.29, 0.14], ["Bi", -0.02, -4.32, 0.11], ["Sb", 3.8, 2.13, 0.08], ["Sb", 3.79, -2.15, 0.08], ["Sb", -1.27, 2.15, -3.93], ["Sb", -1.25, -2.2, -3.94], ["Bi", 2.52, -0.02, -3.95], ["Te", -4.89, -0.02, 1.76]]}}}, "notes": {"on all the methods": ["Charges from +1 to −1 were calculated, in a supercell of 50 atoms whose images lie 11.5 Å apart. There, at one mean-value k-point, away from Γ, VASP relaxed 25 defect structures with PBEsol, and then, with r²SCAN+rVV10, the best at each charge that the defect held. A relaxation stops, often at its first step in the second functional, once it is predicted to gain under 4 meV more in the first or 8 meV in the second (16 after its first step), and that gain is counted. One that runs out of steps may have up to 50 meV left. The size correction (after Kumagai and Oba) uses a static permittivity of 27 to 160 by axis. Across a direct gap of only 0.47 eV that permittivity may be too large, and so the correction too small. It may also be unconverged. Of the structures in PBEsol, 4 began from random distortions, at a charge of −1. Where PBEsol left other forms near the best there, the lowest few were relaxed in r²SCAN+rVV10 too. That stage found no clearly lower state that is counted.", "Only the nearest neighbours are listed, so longer bonds may be left out.", "Every value leaves out spin–orbit coupling, which in r²SCAN+rVV10 narrows the host's gap by 0.35 eV (78%).", "The host was relaxed with its symmetry kept. On a coarser k-mesh that both codes took, VASP's gap with the supercell's PAW files differs from our DFT code's in HSE06 by −0.069 eV (−11.4%), and in DD-RSH-CAM by −0.055 eV (−11.9%). The conduction-band bottom is set by our DFT code's gap, so depths below it from VASP's cells would change by as much against VASP's own.", "DD-RSH-CAM's share of exact exchange comes from the electronic permittivity in r²SCAN, and wasn't made self-consistent. Fitted to the screening in the random-phase approximation on r²SCAN's bands, its inverse range is 1.17 Å⁻¹.", "Spin–orbit coupling closes the host's gap in r²SCAN, or nearly does, and may invert its bands, so that gap's change may understate how far the edges move.", "The search can still miss a lower structure. In 91 settled defects of a random sample, twelve further random starting structures at each charge that they held lowered the least energy at some Fermi level by over 0.1 eV in 11, in r²SCAN's first supercell. The median of those falls was 0.4 eV (17% of the gap), and the largest 1.9 eV. Counting unstable charges too, 27 of 424 states fell by over 0.1 eV. This record's values include no such further random structures.", "To scale any error here, 0.1 eV is 17% of this crystal's gap in HSE06. The tests and other runs of ours that the methods' notes cite mostly used earlier builds of the programs."], "on r²SCAN+rVV10": ["Aligned by the mean electrostatic potential, HSE06's valence-band top lies 0.16 eV below r²SCAN+rVV10's, and its conduction-band bottom 0.01 eV above r²SCAN+rVV10's, whose gap is 0.44 eV with the supercell's settings. Unless it is said below, a deep level stays put while those edges move, so its depth changes by that edge's shift.", "With r²SCAN+rVV10, VASP also relaxed the states that are stable or nearly so in a larger supercell, of 100 atoms whose images lie 15.1 Å apart, and corrected them likewise. That changed their energies by +0.04 eV at −1. In that cell they and the perfect crystal were last relaxed with four k-points in place of one, which by itself changed their energies by up to 0.01 eV. The results include those changes, while the structures are the first cell's. Any other charge takes the change of the nearest one that was repeated. Counting from the valence-band top, the first cell alone gave (0/−1) shallow, under 0.01 eV from the valence-band top by a hydrogen-like model.", "The level (0/−1) is shallow: no deeper state of its hole was found by a search that began in PBEsol, and a hydrogen-like model with a calculated band mass of 0.17 free-electron masses binds it by under 0.01 eV.", "At a charge of −1, it has 6 Te at 3.12 to 3.17 Å, where Bi had 6 Te at 3.06 to 3.23 Å.", "These energies put the crystal 2 meV per atom above its competing phases of other formulas, which is within the functional's error, so it is taken as level with them, which narrows the chemical potentials' range or fixes them.", "With the Fermi level at the valence-band top, the formation energy is 1.61 eV at a charge of +1. By these runs that charge is never stable, and in a larger cell the defect may not keep it.", "With the Fermi level less than 0.10 eV below the conduction-band bottom its energy is below zero, so it would form until it had pushed the Fermi level back.", "The chemical potentials rest on energies at 0 K in r²SCAN+rVV10, by our DFT code, of the elements, the host and any competing phases, each relaxed within its symmetry and searched for lower magnetic states in small cells. Those phases were picked from lists of known and predicted crystals by earlier calculations and learned potentials' estimates, so one may have been missed. Unmeasured cells that seem to be only the host with a little of the guest weren't counted."], "on HSE06": ["Our DFT code then relaxed the perfect cell and three of the defect's structures in HSE06, on the same lattice but without dispersion forces. The perfect cell's atoms moved by up to 0.05 Å, which gained 0.05 eV, and the defect's structures were given the same moves beforehand. The valence-band top and the gap of 0.63 eV are HSE06's by our DFT code for the crystal's own cell, whose atoms were relaxed likewise, but on a k-mesh and with its symmetry kept. That widened the gap by 0.03 eV.", "At each structure's end our DFT code searched for a lower electronic state, with the net spin free. The atoms were held in that search, so it can miss a state that is lower only once they have moved. For the states that count it found none more than 0.03 eV lower.", "With r²SCAN+rVV10, VASP also relaxed the states that are stable or nearly so in a larger supercell, of 100 atoms whose images lie 15.1 Å apart, and corrected them likewise. That changed their energies by +0.04 eV at −1. In that cell they and the perfect crystal were last relaxed with four k-points in place of one, which by itself changed their energies by up to 0.01 eV. HSE06 wasn't run in that cell, and its energies at those charges are given the same changes. Any other charge takes the change of the nearest one that was repeated.", "As the Fermi level rises through the gap, the defect's charge goes from 0 to −1. (0/−1) is shallow: no deeper state of its hole was found, and a hydrogen-like model with a calculated band mass of 0.17 free-electron masses binds it by under 0.01 eV. No positive state was found to be stable in the gap (though the crossing (+1/−1) lies only 0.46 eV inside the valence band).", "Counting from the valence-band top, the study from r²SCAN+rVV10's energies, in HSE06's gap of 0.60 eV on r²SCAN's structure, has (0/−1) shallow, under 0.01 eV from the valence-band top by a hydrogen-like model.", "At a charge of −1, it has 6 Te at 3.14 to 3.17 Å, where Bi had 6 Te at 3.06 to 3.22 Å.", "In HSE06 some of the charge is in a band at a charge of 0, so that state is left out.", "The defect's own relaxation in HSE06 gained 0.04 eV at +1 and 0.01 eV at −1.", "These further numbers aren't settled. A state at a charge of 0 isn't counted, since some of the charge is in a band. If it is counted, then by HSE06's own states, at +1, 0 and −1, (0/−1) lies 0.12 eV inside the valence band. The energy of so spread a hole depends on the cell. At its one k-point, the perfect crystal's highest filled level lies 0.21 eV below the valence-band top, and the hole gains up to 0.08 eV by exchange with itself.", "A shallow level's depth isn't the hybrid's own, since the model takes the mass and permittivity that the study in r²SCAN used."], "on DD-RSH-CAM": ["Our DFT code then relaxed the perfect cell and three of the defect's structures in DD-RSH-CAM, on the same lattice but without dispersion forces. The perfect cell's atoms moved by up to 0.02 Å, which gained 0.00 eV, and the defect's structures were given the same moves beforehand. The valence-band top and the gap of 0.47 eV are DD-RSH-CAM's by our DFT code for the crystal's own cell, whose atoms were relaxed likewise, but on a k-mesh and with its symmetry kept. That widened the gap by 0.01 eV. DD-RSH-CAM's share of exact exchange falls from 100% at short range to 3% at long range, which is the inverse of the crystal's electronic permittivity, and is half way between at 0.4 Å.", "At each structure's end our DFT code searched for a lower electronic state, with the net spin free. The atoms were held in that search, so it can miss a state that is lower only once they have moved. For the states that count it found none more than 0.03 eV lower.", "With r²SCAN+rVV10, VASP also relaxed the states that are stable or nearly so in a larger supercell, of 100 atoms whose images lie 15.1 Å apart, and corrected them likewise. That changed their energies by +0.04 eV at −1. In that cell they and the perfect crystal were last relaxed with four k-points in place of one, which by itself changed their energies by up to 0.01 eV. DD-RSH-CAM wasn't run in that cell, and its energies at those charges are given the same changes. Any other charge takes the change of the nearest one that was repeated.", "As the Fermi level rises through the gap, the defect's charge goes from 0 to −1. (0/−1) is shallow: no deeper state of its hole was found, and a hydrogen-like model with a calculated band mass of 0.17 free-electron masses binds it by under 0.01 eV. No positive state was found to be stable in the gap.", "Counting from the valence-band top, the study from r²SCAN+rVV10's energies, in HSE06's gap of 0.6 eV, has (0/−1) shallow, under 0.01 eV from the valence-band top by a hydrogen-like model.", "At a charge of −1, it has 6 Te at 3.13 to 3.17 Å, where Bi had 6 Te at 3.06 to 3.23 Å.", "In DD-RSH-CAM some of the charge is in a band at a charge of 0, so that state is left out.", "The defect's own relaxation in DD-RSH-CAM gained 0.01 eV at +1 and 0.00 eV at −1.", "These further numbers aren't settled. A state at a charge of 0 isn't counted, since some of the charge is in a band. If it is counted, then by DD-RSH-CAM's own states, at +1, 0 and −1, (0/−1) lies 0.15 eV inside the valence band. The energy of so spread a hole depends on the cell. At its one k-point, the perfect crystal's highest filled level lies 0.23 eV below the valence-band top, and the hole gains up to 0.06 eV by exchange with itself.", "A shallow level's depth isn't the hybrid's own, since the model takes the mass and permittivity that the study in r²SCAN used."]}, "run_times": ["HSE06 single point, with a search for lower states, in our DFT code (50 atoms): 13 s on one H100.", "HSE06 relaxation, with a search for lower states, in our DFT code, 4 runs (50 atoms): 161 to 484 s each on 8 vCPUs (AMD EPYC, Intel Xeon).", "HSE06 band edges of the host in our DFT code (10 atoms): 12 s on 16 vCPUs (AMD EPYC).", "HSE06 relaxation of the host's own cell in our DFT code (10 atoms): 47 s on 8 vCPUs (AMD EPYC).", "HSE06 band edges of the host in our DFT code (10 atoms): 24 s on 8 vCPUs (AMD EPYC).", "DD-RSH-CAM single point, with a search for lower states, in our DFT code (50 atoms): 219 s on 8 vCPUs (AMD EPYC).", "DD-RSH-CAM relaxation, with a search for lower states, in our DFT code, 4 runs (50 atoms): 155 to 1,648 s each on 8 vCPUs (AMD EPYC, Intel Xeon).", "DD-RSH-CAM band edges of the host in our DFT code (10 atoms): 14 s on 16 vCPUs (AMD EPYC).", "DD-RSH-CAM relaxation of the host's own cell in our DFT code (10 atoms): 58 s on 8 vCPUs (AMD EPYC).", "DD-RSH-CAM band edges of the host in our DFT code (10 atoms): 74 s on 8 vCPUs (Intel Xeon).", "HSE06 single point of a reference in our DFT code, 2 runs (1 to 2 atoms): 12 to 16 s each on 8 vCPUs (AMD EPYC).", "r²SCAN+rVV10 single point, with a search for lower states, in our DFT code, 2 runs (50 atoms): 72 to 138 s each on 8 vCPUs (Intel Xeon).", "r²SCAN+rVV10 single point of a reference in our DFT code, 2 runs (1 to 2 atoms): 4 to 6 s each on 8 vCPUs (Intel Xeon)."]}